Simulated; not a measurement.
{"formula": "NiCr2O4", "space_group": "Ima2", "property": "relaxed structure and ground state", "method": {"name": "r²SCAN+U (U = 2.4 eV on Ni and 1 eV on Cr)", "program": "dft", "in_general": "The crystal is relaxed with density functional theory in a plane-wave PAW code, using r²SCAN+U, with spin. That is r²SCAN, a meta-GGA functional, with Dudarev's U of 1.4 eV on Ti, 1 eV on V, 1 eV on Cr, 1.7 eV on Mn, 2.5 eV on Fe, 2.3 eV on Co, 2.4 eV on Ni, 2.7 eV on Mo and 3 eV on W. DFT starts from a learned potential's guess (PET-MAD or PET-OMat) where that lies near the starting structure, and from the starting structure too where the guess goes far. A few collinear magnetic orders are tried wherever a moment survives, and the relaxation keeps the starting symmetry unless such an order, or an order of the orbitals, lowers it. All this is at 0 K, for perfectly ordered crystals, without zero-point energy, spin–orbit coupling or long-range dispersion forces. Each U acts on the metal's d orbitals, made orthogonal to its neighbours' orbitals. Shinagawa et al. fitted the values to oxides' enthalpies and cathodes' voltages (2026, arXiv:2611.35542), and we refitted V's and Fe's to measured enthalpies, since theirs act on other orbitals and are too strong on these. With a U the d electrons can settle in several states. So where a magnetic ion's electrons have a choice of orbitals, or a magnet has little or no gap, the DFT code searches for the lowest state within the cell. Where its orbitals have less symmetry than the crystal, the atoms are free to follow. Bonding puts some charge into orbitals that are formally empty, most often under 0.4 of an electron for each orbital and spin, but up to about 0.75 in those that point at the anions around trivalent or tetravalent Mn or Ni. So a d shell's printed occupations add up to more than its ion's count, by about 0.3 for a divalent ion in an oxide, 1 for a trivalent one, 2 for a tetravalent one, and 2 to 4.5 where it is formally empty.", "caveats": ["The reference energies of O₂, F₂, Cl₂ and each metal with a U, and most values of U, were fitted to measured formation enthalpies, which may have included this crystal's."]}, "caution": "Some of these results are doubtful; see the notes after them.", "structure": {"cell": {"a": 6.063, "b": 8.172, "c": 5.83}, "sites": [["Ni", "4b", 0.25, 0.1336, 0], ["Cr", "4a", 0, 0, 0.4994], ["Cr", "4b", 0.25, 0.7484, 0.2444], ["O", "4b", 0.25, 0.5045, 0.224], ["O", "4b", 0.25, 0.5085, 0.7734], ["O", "8c", 0.0291, 0.7428, 0.9958]], "relaxed_in": "r²SCAN+U (U = 2.4 eV on Ni and 1 eV on Cr)", "starting_structure": "a measured one from the Crystallography Open Database", "before_relaxation": {"space_group": "Fd-3m", "origin_choice": 2, "cell": {"a": 8.309}, "sites": [["Ni", "8a", 0.125, 0.125, 0.125], ["Cr", "16d", 0.5, 0.5, 0.5], ["O", "32e", 0.2615, 0.2615, 0.2615]]}}, "values": {"volume_Å3_per_atom": 10.32, "density_g_per_cm3": 5.21, "formation_energy_eV_per_atom": -2.027, "band_gap_eV": 2.33, "least_direct_gap_eV": 2.36, "magnetic_order": "antiferromagnetic", "net_spin_moment_μB_per_formula_unit": 0.0, "largest_atomic_spin_moment_μB": 2.45}, "measured": ["Measured at 302 K, in space group Fd-3m: a = 8.309 Å (Ueno et al., Acta Crystallographica C, 1999; COD 2009226). The relaxed volume is 0.7% larger. The relaxed crystal is less symmetric than the measured one: its cell's shape differs by strains of up to 2.9%, and its atoms are displaced by up to 0.07 Å."], "notes_on_the_results": {"notes": ["Relaxed NiCr₂O₄: space group Ima2, which is within 0.1 Å of space group Imma, 14 atoms in the primitive cell, 10.32 Å³ per atom, 5.21 g/cm³", "The crystal began in space group Fd-3m with 14 atoms in the primitive cell, and lost some of that symmetry.", "Neighbours: Ni has 4 O at 1.97 Å [NiO₄ tetrahedron, angles 106 to 118°]. Cr1 has 6 O (2 at 1.99, 2 at 2.00 and 2 at 2.01 Å) [CrO₆ octahedron, angles 82 to 98°]. Cr2 has 6 O (2 at 1.97, 3 at 1.99 and 1 at 2.00 Å) [CrO₆ octahedron, angles 84 to 95°]. O1 has 1 Ni at 1.97 Å and 3 Cr at 2.00 Å. O2 has 1 Ni at 1.97 Å and 3 Cr (1 at 1.99 and 2 at 2.01 Å). O3 has 1 Ni at 1.97 Å and 3 Cr (1 at 1.97 and 2 at 1.99 Å). The shortest Cr–Cr distance is 2.91 Å, Ni–Cr 3.36 Å and Ni–Ni 3.48 Å.", "Formation energy: −2.027 eV per atom, from Ni's fitted energy, Cr's fitted energy and O₂'s fitted energy.", "Magnetism: undecided, since the lowest states are too close to rank with confidence. One has a net moment of 4.0 μB per formula unit, and the results here are for another, which is antiferromagnetic, with no net moment. Spins are opposed in all of the Cr1–Cr2 pairs at 2.91 Å and in all of the Cr2–Cr2 pairs at 2.92 Å. The spins form (001) layers 1.5 Å apart, two up and two down. In the usual cubic axes of the undistorted crystal, they are (110) layers. The moments within atomic spheres, whose radii are about 0.4 of each atom's shortest bond and so grow with it, are Ni ±1.66, Cr2 ±2.41, Cr1 ±2.45, O2 ±0.04, O1 ±0.04 μB.", "This is the lowest state found from 23 collinear starts. On the structure relaxed from parallel spins, rougher runs with fewer k-points give the states these energies in meV per Ni or Cr atom, by the share of pairs that are opposed: Cr opposed to Ni (none of Cr–Cr at 2.94 Å, none at 2.96 Å, none at 2.98 Å and all of Cr–Ni at 3.47 Å), −43; 2/3 of Cr–Cr at 2.94 Å, half at 2.96 Å, none at 2.98 Å and 3/4 of Cr–Ni at 3.47 Å, −43; this order (2/3 of Cr–Cr at 2.94 Å, half at 2.96 Å, none at 2.98 Å and 7/12 of Cr–Ni at 3.47 Å), −41; parallel, 0. With each relaxed and with the full k-points, this state lies 50 meV per Ni or Cr atom below parallel spins. The order that is lowest in the list has no final run to set against this one, so the pattern of the opposed spins is in doubt. In the rougher runs, another order has nearly this one's energy, and a gap in r²SCAN+U that is about 0.5 eV narrower. The list leaves out further states, from −41 up.", "Occupations of the d shells' natural orbitals, out of 1 for each spin, with U = 1 eV on Cr and 2.4 eV on Ni: Ni, majority 1.00 × 2, 0.99 × 3 and minority 1.00 × 2, 0.99, 0.12 × 2; Cr2, majority 0.98 × 3, 0.31 × 2 and minority 0.24 × 2, 0.09 × 3; Cr1, majority 0.98 × 3, 0.32, 0.31 and minority 0.24, 0.23, 0.09 × 2, 0.08.", "These electrons may settle in several states, and this is the lowest that a search found in this cell. Their orbitals have less symmetry than the starting structure, and the atoms were free to follow. A run that starts from free atoms' orbitals, with high parallel spins, ends instead in a metal. That lies 166 meV per atom above the lowest state that a search of the orbitals finds, with both on a starting guess that a learned potential had relaxed and DFT hadn't.", "Band gap (r²SCAN+U): 2.33 eV, indirect. The least direct gap is 2.36 eV. That is in the zone of the magnetic cell, which is twice as large as the crystal's primitive cell and folds its bands."], "on_the_method": {"caveats": ["The order that is lowest in the list has no final run to set against this one, so the pattern of the opposed spins is in doubt."]}}, "run_times": {"this_calculation": ["r²SCAN+U single point (14 atoms, 4×4×4 k-mesh, spin-polarised): 13 s on 4 vCPUs (Intel Xeon).", "r²SCAN+U search for the lowest filling of the orbitals, 3 runs (spin-polarised, light settings): from 2.5 min (28 atoms, 8 k-points) to 5.0 min (14 atoms, 16 k-points) on 4 vCPUs (Intel Xeon), summing to 11 min.", "r²SCAN+U single point, 35 runs: from 11 s (14 atoms, 48 k-points, light settings) to 51 s (28 atoms, 24 k-points, spin-polarised, light settings) on 4 vCPUs, summing to 15 min.", "r²SCAN+U single point (28 atoms, 144 k-points, spin-polarised): 33 s on 16 vCPUs (AMD EPYC).", "r²SCAN+U relaxation (14 atoms, 4×4×4 k-mesh, spin-polarised, 6 steps): 36 s on 4 vCPUs (Intel Xeon).", "r²SCAN+U relaxation, 6 runs (spin-polarised): from 17 s (14 atoms, 300 k-points, 2 steps) to 82 s (28 atoms, 36 k-points, 10 steps) on 16 vCPUs, summing to 4.5 min.", "r²SCAN+U single point with band energies, 2 runs (28 atoms, 144 k-points, spin-polarised): 41 s (bands at 23 k-points) and 75 s (bands at 73 k-points) on 16 vCPUs.", "Together these used 3.6 vCPU-hours."]}}